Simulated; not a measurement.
{"formula": "BaTe4O9", "space_group": "C2/c", "property": "formation and cohesive energy", "units": {"formation energy": "eV per atom", "cohesive energy": "eV per atom"}, "notes": ["The measured volume is a single paper's, mostly at room temperature, and other papers' can differ from it by 1 or 2%.", "These energies are for 0 K, without zero-point motion, and without spin–orbit coupling unless their method names it.", "The starting structure is a measured one from the Crystallography Open Database, with 56 atoms in the primitive cell.", "A method without structure_from relaxed the crystal itself. Its time sums all of its runs on this crystal, with any search of magnetic orders. A method with structure_from starts from that ground state, whose runs its time leaves out, and so does one with relaxed_again_from, which then relaxes the crystal by its own method. Runs on elements and free atoms, which many crystals share, are mostly left out too. Machines differ, so like runs' times can differ severalfold. K-points are counted before symmetry."], "calculated": {"the local density approximation": [{"method": "LDA", "program": "dft", "notes": ["Its PAW files were made for PBE, and in tests two programs' LDA formation energies typically differed by 0.01 eV per atom, and by 0.02 in oxides."], "values": {"formation energy": -1.632}, "volume_above_measured_percent": -6.6, "vCPU_hours": 0.94, "longest_run": "LDA single point with band energies (56 atoms, 12 k-points, bands at 36 k-points): 57 s on 16 vCPUs (Intel Xeon)"}], "GGAs": [{"method": "BLYP", "program": "dft", "values": {"formation energy": -1.336}, "volume_above_measured_percent": 15.4, "vCPU_hours": 1.2, "longest_run": "BLYP single point with band energies (56 atoms, 12 k-points, bands at 51 k-points): 77 s on 16 vCPUs (Intel Xeon)"}, {"method": "PBE", "program": "dft", "values": {"formation energy": -1.344}, "volume_above_measured_percent": 7.3, "vCPU_hours": 0.96, "longest_run": "PBE single point with band energies (56 atoms, 12 k-points, bands at 45 k-points): 61 s on 16 vCPUs (Intel Xeon)"}, {"method": "PBEsol", "program": "dft", "values": {"formation energy": -1.414}, "volume_above_measured_percent": -1.0, "vCPU_hours": 0.93, "longest_run": "PBEsol single point (56 atoms, 12 k-points, spin-polarised): 40 s on 16 vCPUs (Intel Xeon)"}, {"method": "revPBE", "program": "dft", "values": {"formation energy": -1.221}, "volume_above_measured_percent": 14.7, "vCPU_hours": 0.98, "longest_run": "revPBE relaxation (56 atoms, 12 k-points, 13 steps): 51 s on 16 vCPUs (AMD EPYC)"}, {"method": "RPBE", "program": "dft", "values": {"formation energy": -1.213}, "volume_above_measured_percent": 17.0, "vCPU_hours": 1.0, "longest_run": "RPBE relaxation (56 atoms, 12 k-points, 13 steps): 51 s on 16 vCPUs (Intel Xeon)"}], "GGAs with dispersion forces": [{"method": "PBE+D3", "program": "dft", "values": {"formation energy": -1.401}, "volume_above_measured_percent": 0.1, "vCPU_hours": 1.3, "longest_run": "PBE+D3 single point with band energies (56 atoms, 12 k-points, bands at 45 k-points): 62 s on 16 vCPUs (Intel Xeon)"}, {"method": "revPBE+D3", "program": "dft", "values": {"formation energy": -1.326}, "volume_above_measured_percent": -0.8, "vCPU_hours": 1.5, "longest_run": "revPBE+D3 single point with band energies (56 atoms, 12 k-points, bands at 40 k-points): 87 s on 16 vCPUs (AMD EPYC)"}], "meta-GGAs": [{"method": "r²SCAN", "program": "dft", "values": {"formation energy": -1.455, "cohesive energy": 4.07}, "volume_above_measured_percent": 1.5, "vCPU_hours": 1.2, "longest_run": "r²SCAN single point with band energies (56 atoms, 12 k-points, bands at 41 k-points): 73 s on 16 vCPUs (Intel Xeon)"}, {"method": "r²SCAN+D3", "program": "dft", "values": {"formation energy": -1.489}, "volume_above_measured_percent": -1.2, "vCPU_hours": 0.74, "longest_run": "r²SCAN+D3 single point (56 atoms, 12 k-points, spin-polarised): 37 s on 16 vCPUs (AMD EPYC)"}, {"method": "r²SCAN+D4", "program": "dft", "values": {"formation energy": -1.495}, "volume_above_measured_percent": -0.9, "vCPU_hours": 0.95, "longest_run": "r²SCAN+D4 single point (56 atoms, 60 k-points): 64 s on 16 vCPUs (Intel Xeon)"}, {"method": "r²SCAN+rVV10", "program": "dft", "values": {"formation energy": -1.51, "cohesive energy": 4.22}, "volume_above_measured_percent": -2.0, "vCPU_hours": 0.83, "longest_run": "r²SCAN+rVV10 relaxation (56 atoms, 12 k-points, 9 steps): 67 s on 16 vCPUs (Intel Xeon)"}, {"method": "r²SCAN+rVV10, corrected for spin–orbit coupling", "program": "dft", "structure_from": "r²SCAN+rVV10", "spin_orbit_shift_from": {"formation energy": "r²SCAN+rVV10+SOC"}, "values": {"formation energy": -1.494}, "vCPU_hours": 0.24, "longest_run": "r²SCAN+rVV10+SOC single point with band energies (56 atoms, 12 k-points, bands at 11 k-points): 53 s on 16 vCPUs (AMD EPYC)"}, {"method": "r²SCAN, corrected for spin–orbit coupling", "program": "dft", "structure_from": "r²SCAN", "spin_orbit_shift_from": {"formation energy": "r²SCAN+SOC"}, "values": {"formation energy": -1.439}, "vCPU_hours": 0.56, "longest_run": "r²SCAN+SOC single point with band energies (56 atoms, 12 k-points, bands at 11 k-points): 2.1 min on 16 vCPUs (Intel Xeon)"}], "hybrid functionals": [{"method": "B3LYP", "program": "dft", "values": {"formation energy": -1.358}, "volume_above_measured_percent": 9.9, "vCPU_hours": 4.3, "longest_run": "B3LYP single point with band energies (56 atoms, 12 k-points, bands at 3 k-points): 2.4 min on 32 vCPUs (AMD EPYC)"}, {"method": "HSE06", "program": "dft", "values": {"formation energy": -1.325}, "volume_above_measured_percent": 3.5, "vCPU_hours": 4.5, "longest_run": "HSE06 single point with band energies (56 atoms, 12 k-points, bands at 4 k-points): 2.1 min on 32 vCPUs (AMD EPYC)"}, {"method": "HSE06+D3", "program": "dft", "values": {"formation energy": -1.386}, "volume_above_measured_percent": -4.0, "vCPU_hours": 3.6, "longest_run": "HSE06+D3 relaxation (56 atoms, 12 k-points, 9 steps): 3.5 min on 32 vCPUs (AMD EPYC)"}, {"method": "HSEsol", "program": "dft", "values": {"formation energy": -1.393}, "volume_above_measured_percent": -2.1, "vCPU_hours": 16, "longest_run": "HSEsol relaxation (56 atoms, 5 k-points, 10 steps): 21 min on 32 vCPUs (AMD EPYC)"}, {"method": "PBE0", "program": "dft", "values": {"formation energy": -1.337}, "volume_above_measured_percent": 3.3, "vCPU_hours": 3.8, "longest_run": "PBE0 single point with band energies (56 atoms, 12 k-points, bands at 4 k-points): 2.4 min on 32 vCPUs (AMD EPYC)"}, {"method": "r²SCAN0", "program": "dft", "values": {"formation energy": -1.403}, "volume_above_measured_percent": 0.0, "vCPU_hours": 4.9, "longest_run": "r²SCAN0 relaxation (56 atoms, 5 k-points, 10 steps): 4.7 min on 32 vCPUs (AMD EPYC)"}, {"method": "r²SCANh", "program": "dft", "values": {"formation energy": -1.433}, "volume_above_measured_percent": 1.0, "vCPU_hours": 3.0, "longest_run": "r²SCANh relaxation (56 atoms, 5 k-points, 7 steps): 2.0 min on 32 vCPUs (AMD EPYC)"}, {"method": "HSE06, corrected for spin–orbit coupling", "program": "dft", "structure_from": "HSE06", "spin_orbit_shift_from": {"formation energy": "r²SCAN+SOC"}, "values": {"formation energy": -1.309}, "vCPU_hours": 12, "longest_run": "HSE06+SOC single point with band energies (56 atoms, 12 k-points, bands at 3 k-points): 22 min on 32 vCPUs (Intel Xeon)"}]}}